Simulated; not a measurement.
{"formula": "Y2BiNpO8", "space_group": "Cmmm", "property": "band gap", "method": {"name": "HSE06, without phonons or spin–orbit coupling", "program": "dft", "known_error": "We have no test on such magnets, and in our tests on four magnetic dioxides of actinides HSE06 missed the measured gap by 0.3 eV on average."}, "notes": ["Whether the gap is direct is judged in the zone of the magnetic cell, which is twice as large as the crystal's primitive cell and folds its bands.", "Spin–orbit coupling, which is left out, splits a partly filled f shell, and may change this gap markedly.", "The remaining notes are on the crystal's structure and ground state.", "A partly filled 5f shell has several states in r²SCAN, and a calculation can end in one that is up to 0.1 eV per atom above the lowest, with another gap and another ranking of the magnetic orders.", "The ground state's moments on neptunium are the spins alone, without the orbital moments that spin–orbit coupling brings. The real moments on neptunium, and their order, may be quite different, or they may vanish.", "r²SCAN puts the filled 5f levels of neptunium too high and the empty ones too low, so the real gap may be much wider than r²SCAN's, as it was by 1.5 to 2 eV in our tests of three dioxides.", "r²SCAN can choose the wrong magnetic order, or give one to a crystal that really has none."], "values": {"band_gap_eV": 1.24, "gap_type": "indirect", "least_direct_gap_eV": 1.3, "band_gap_with_spin_orbit_eV": null}, "structure": {"cell": {"a": 6.991, "b": 7.239, "c": 7.031}, "sites": [["Y", "4k", 0, 0, 0.251], ["Bi", "2b", 0.5, 0, 0], ["Np", "2c", 0.5, 0, 0.5], ["O", "4g", 0.1937, 0, 0], ["O", "4h", 0.2096, 0, 0.5], ["O", "8n", 0, 0.3142, 0.269]], "relaxed_in": "r²SCAN", "starting_structure": "a calculated one from the Alexandria database"}, "ground_state": {"method": "r²SCAN", "program": "dft", "energy_above_hull_meV_per_atom": 81, "band_gap_eV": 0.47, "band_gap_with_spin_orbit_eV": 0.49, "magnetic_order": "antiferromagnetic"}, "notes_on_the_results": {"notes": ["HSE06 with spin–orbit coupling isn't set up here for magnets. The change that the coupling makes in r²SCAN would leave a gap of 1.26 eV, but what it does to this partly filled shell there needn't hold in HSE06."]}, "run_times": {"this_property": ["HSE06 single point with band energies, 2 runs (24 atoms, 24 k-points, bands at 10 k-points, spin-polarised): 21 min each on 16 vCPUs (Intel Xeon).", "PBEsol+U single point, 4 runs (24 atoms, 12 k-points, spin-polarised): 33 to 41 s each on 4 vCPUs (Intel Xeon), summing to 2.5 min.", "PBEsol+U search for the lowest filling of the orbitals (24 atoms, 12 k-points, spin-polarised, light settings): 69 s on 4 vCPUs (Intel Xeon).", "Together these used 11 vCPU-hours."]}}